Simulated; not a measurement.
{"formula": "HfPd4In3", "space_group": "I4/mmm", "property": "orbital make-up of the electronic states", "method": {"name": "r²SCAN, with Löwdin's projections of the states", "program": "our DFT code", "known_error": "In our tests on 61 crystals, our DFT code and VASP agreed within 0.05 eV on a centre and 1 point on a share nine times in ten, but another choice of orbitals often changes a share by 10 to 60% of itself, and typically moves a centre by 0.1 eV, or by 0.3 for an early metal's d and 0.7 for a metal's p."}, "notes": ["Our DFT code projects the states on free atoms' orbitals, made orthogonal by Löwdin's method, and our own script averages over energy, so counts and shares are approximate.", "A shell's centre is the mean energy of the middle 80% of its filled states, over all its element's atoms, and its marks are the means around their 10% and 90% points. Its count includes its share of the bonds, so a formally empty shell has one too.", "Energies are from the Fermi level, and states are counted down to −12 eV, or −17 for Hf 5d, In 5s and In 5p. A shell may have gaps between its marks, so its centre is a mean and needn't be a level. Weight in a distant band can pull a mark far out, and the centre too.", "Densities of states are of both spins, and are converged to about 5%, except beside narrow peaks and in dips. Those at the Fermi level are averaged over about 0.1 eV, so beside a steep edge they take in its tail.", "The rest of the states lies in shells that aren't named, such as most elements' outer s, or in no orbital, as between the atoms. Most metals' empty p shells aren't projected on, so their neighbours' counts and shares take in part of that weight.", "These states are calculated without spin–orbit coupling, which would split Hf 5d and In 5p."], "structure": {"cell": {"a": 4.652, "c": 12.958}, "sites": [["Hf", "2a", 0, 0, 0], ["Pd", "8g", 0, 0.5, 0.1223], ["In", "2b", 0, 0, 0.5], ["In", "4e", 0, 0, 0.2502]], "relaxed_in": "r²SCAN", "starting_structure": "a calculated one from the Alexandria database"}, "values": {"filled_shells": {"Hf 5d": {"electrons_per_atom": 2.8, "centre_eV": -3.03, "lower_mark_eV": -5.9, "upper_mark_eV": -0.4}, "Pd 4d": {"electrons_per_atom": 9.3, "centre_eV": -3.57, "lower_mark_eV": -5.0, "upper_mark_eV": -2.1}, "In 5s": {"electrons_per_atom": 1.0, "centre_eV": -6.68, "lower_mark_eV": -8.9, "upper_mark_eV": -2.0}, "In 5p": {"electrons_per_atom": 2.2, "centre_eV": -3.66, "lower_mark_eV": -7.2, "upper_mark_eV": -0.7}}, "states_at_the_fermi_level_per_eV_per_atom": 0.23, "mean_states_per_eV_per_atom_in_ranges_from_the_fermi_level": {"−1.5 to 0 eV": 0.48, "−0.3 to 0 eV": 0.29, "0 to 0.3 eV": 0.25, "0 to 1.5 eV": 0.35}, "shares_at_the_fermi_level_percent": {"In 5p": 36, "Pd 4d": 27, "Hf 5d": 22, "In 5s": 6, "the rest": 9}, "states_at_the_fermi_level_per_eV_per_atom_of_its_element": {"Hf 5d": 0.4, "Pd 4d": 0.13, "In 5s": 0.038, "In 5p": 0.22}}, "ground_state": {"method": "r²SCAN", "program": "our DFT code", "energy_above_hull_meV_per_atom": 17, "magnetic_order": "none"}, "notes_on_the_results": {"notes": ["Within 1.5 eV of the Fermi level the density of states, per eV and atom and averaged over about 0.1 eV, is highest (0.69) at −1.10 eV. It stays above half of that from −1.43 to −0.28 eV. Within 1.5 eV of the Fermi level it is lowest (0.23) at the Fermi level."]}, "run_times": {"this_property": ["Our DFT code, r²SCAN single point with density of states (8 atoms, 8×8×8 k-mesh, 15×15×15 k-mesh for the density of states): 19 s on 16 vCPUs (AMD EPYC)."]}}